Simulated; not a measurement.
{"formula": "TlPbNpCl6", "space_group": "P-31c", "property": "orbital make-up of the electronic states", "method": {"name": "r²SCAN+U (U = 1 eV on Np), with Löwdin's projections of the states", "program": "dft", "known_error": "We haven't tested it with a U on an f shell, and without a U another choice of orbitals often changes a share by 10 to 60% of itself, and typically moves a centre by 0.1 eV, or by 0.3 for an early metal's d and 0.7 for a metal's p."}, "notes": ["The DFT code projects the states on free atoms' orbitals, made orthogonal by Löwdin's method, and our own script averages over energy, so counts and shares are approximate.", "A shell's centre is the mean energy of the middle 80% of its filled states, over all its element's atoms, and its marks are the means around their 10% and 90% points. Its count includes its share of the bonds, so a formally empty shell has one too.", "Energies are from the valence-band top, and states are counted down to −12 eV, or −17 for Tl 6s, Tl 6p, Pb 6s, Pb 6p, Np 6d and Cl 3p. A shell may have gaps between its marks, so its centre is a mean and needn't be a level. Weight in a distant band can pull a mark far out, and the centre too.", "The U lowers the filled states of the shell that it acts on and raises the empty ones, so these figures depend on its size.", "In reality the 5f states of Np are much changed by spin–orbit coupling and by correlation, which are left out, so their figures are only a rough guide.", "The shares of the highest filled and the lowest empty state are means over any states that are degenerate with them. Those within 0.3 eV can differ, since a flatter band nearby can outweigh that state.", "The rest of the states lies in shells that aren't named, such as most elements' outer s, or in no orbital, as between the atoms. Most metals' empty p shells aren't projected on, so their neighbours' counts and shares take in part of that weight.", "The d shell of Np is wide enough to take in part of the neighbours' states, so its weight in the filled states can be too high.", "These states are calculated without spin–orbit coupling, which would split Pb 6p and Tl 6p.", "The remaining notes are on the crystal's structure and ground state.", "The ground state's moments on neptunium are the spins alone, without the orbital moments that spin–orbit coupling brings. The real moments on neptunium, and their order, may be quite different, or they may vanish.", "With spin–orbit coupling a gap in r²SCAN+U is usually too narrow, so it needn't be nearer the real one than the gap without.", "r²SCAN+U can choose the wrong magnetic order, or give one to a crystal that really has none."], "caution": "The crystal's structure or ground state is in some doubt; see the notes after the results.", "values": {"filled_shells": {"Tl 6s": {"electrons_per_atom": 2.0, "centre_eV": -4.27, "lower_mark_eV": -5.4, "upper_mark_eV": -1.9}, "Tl 6p": {"electrons_per_atom": 0.6, "centre_eV": null, "lower_mark_eV": null, "upper_mark_eV": -2.7}, "Pb 6s": {"electrons_per_atom": 2.0, "centre_eV": -7.22, "lower_mark_eV": -8.5, "upper_mark_eV": -1.8}, "Pb 6p": {"electrons_per_atom": 1.2, "centre_eV": null, "lower_mark_eV": null, "upper_mark_eV": -3.3}, "Np 6d": {"electrons_per_atom": 1.6, "centre_eV": null, "lower_mark_eV": null, "upper_mark_eV": -2.7}, "Np 5f": {"electrons_per_atom": 4.2, "centre_eV": -0.3, "lower_mark_eV": -2.0, "upper_mark_eV": 0.0}, "Cl 3p": {"electrons_per_atom": 5.4, "centre_eV": -3.17, "lower_mark_eV": -4.2, "upper_mark_eV": -2.3}}, "shares_within_0.3_eV_of_the_valence_band_top_percent": {"Np 5f": 90, "Cl 3p": 9, "the rest": 1}, "shares_within_0.3_eV_of_the_conduction_band_bottom_percent": {"Np 5f": 93, "Cl 3p": 3, "Tl 6p": 1, "Pb 6p": 1, "the rest": 2}, "shares_of_the_highest_filled_state_percent": {"Np 5f": 86, "Cl 3p": 12, "Tl 6s": 1, "the rest": 1}, "shares_of_the_lowest_empty_state_percent": {"Np 5f": 84, "Pb 6p": 6, "Tl 6p": 5, "Cl 3p": 3, "the rest": 2}, "other_spins_edge_below_the_valence_band_top_eV": 1.39, "other_spins_edge_above_the_conduction_band_bottom_eV": 0.42, "top_and_bottom_have_opposite_spins": false}, "structure": {"cell": {"a": 7.407, "c": 13.298}, "sites": [["Tl", "2b", 0, 0, 0], ["Pb", "2c", "1/3", "2/3", 0.25], ["Np", "2d", "2/3", "1/3", 0.25], ["Cl", "12i", 0.0144, 0.3741, 0.6317]], "relaxed_in": "r²SCAN+U (U = 1 eV on Np)", "starting_structure": "a calculated one from the Alexandria database"}, "ground_state": {"method": "r²SCAN+U", "program": "dft", "energy_above_hull_meV_per_atom": 60, "magnetic_order": "ferromagnetic", "kind_of_order_is_decided_in_this_method": false}, "notes_on_the_results": {"notes": ["Part of Tl 6p lies far down, among the s bands, which pull its lower mark down to −15.3 eV, and can pull its centre too, which comes out at −5.62 eV, so neither is given as a value.", "Part of Pb 6p lies far down, among the s bands, which pull its lower mark down to −15.2 eV, and can pull its centre too, which comes out at −5.28 eV, so neither is given as a value.", "Part of Np 6d lies far down, among the s bands, which pull its lower mark down to −15.4 eV, and can pull its centre too, which comes out at −5.66 eV, so neither is given as a value.", "The remaining notes are on the crystal's structure and ground state.", "The magnetic order is undecided, since the lowest states are too close to rank with confidence. The spins lie 7.4 Å or more apart and hardly couple, so they would be paramagnetic at all but the lowest temperatures.", "The electrons with a U may settle in several states, and this is the lowest that a search found in this cell."]}, "run_times": {"this_property": ["r²SCAN+U single point with density of states (18 atoms, 48 k-points, 405-point k-mesh for the density of states, spin-polarised): 2.0 min on 16 vCPUs (Intel Xeon)."]}}